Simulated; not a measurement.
{"property": "adsorption energy", "adsorbate": "H2O", "adsorbate_name": "water", "adsorbate_formula": "H2O", "surface": "bare monoclinic WO₃(001)", "series": ["Adsorption of the hydrides of C, N, O and F on bare monoclinic WO₃(001), changing the element", "Adsorption of water and the alcohols, ROH, on bare monoclinic WO₃(001), changing the group R", "Adsorption of OHx on bare monoclinic WO₃(001), changing the number of H", "Adsorption of oxidants on bare monoclinic WO₃(001), changing the oxidant", "Adsorption of H2O on bare oxides, changing the oxide"], "definition": "The energy of the slab with one adsorbate, less those of the relaxed clean slab and the free adsorbate, so that a negative one means binding. It has no zero-point, thermal or spin–orbit term.", "method": "Plane-wave PAW DFT, with a dipole correction and Gaussian smearing of 0.01 eV, extrapolated to none. r²SCAN+rVV10 relaxed the slabs at a cutoff of 570 eV with a shifted 2×2 mesh. rev-vdW-DF2, RPBE-D3, HSE06-D3 and ωB97M-V are self-consistent single points on those structures, at 510 eV (570 for ωB97M-V). D3 is the dftd3 library's, with zero damping for RPBE and Becke–Johnson damping for HSE06. The free adsorbate is in a box, at Γ. The DFT code's cutoffs are the middle of a smooth edge, and its single points have its search for lower electronic states. The slab's runs have no spin, and that with the adsorbate was tested for a magnetic state.", "slab": "The slab was cut from the bulk crystal, with 4 layers of octahedra, of which the lowest 2 are held. Half of the outer W keep their upright O. Its back is bare and relaxed. Its cell has 96 O and 32 W, and one adsorbate on one side, which is 0.92 per nm².", "search": "The learned potential PET-MAD with D3 proposed poses from 80 starts and 24 further moves. DFT took a few steps in 6 trials, and went on to relax 2. The search was for the whole molecule, and didn't look for its reactions, whose products may lie much lower. Starts were put in contact, so a barrier may lie between the gas and a structure here.", "known_errors": "Against 25 measured energies of small molecules on bare MgO, TiO₂ and ZnO, r²SCAN+rVV10 passed our check. It missed them by 0.12 eV on average (20% of their mean), always binding too strongly, and changes between like cases by 0.08 eV (23%). The other methods' errors in the energies were 9% in rev-vdW-DF2, 17% in RPBE-D3, 24% in HSE06-D3 and 19% in ωB97M-V. In 76 adsorptions of molecules on silicon and, less often, its oxide and nitride, mostly weak ones, the mean differences from our values corrected to CCSD(T) were 8% (0.05 eV) for r²SCAN+rVV10, 10% for rev-vdW-DF2, 12% for ωB97M-V, 15% for RPBE-D3 and 17% for HSE06-D3. In 70 random cases, two searches that were at least as thorough as this one differed by over 0.05 eV in five (by up to 1.2 eV, or about 50%), and in a sixth only one of them found a minimum with the molecule whole. So a lower structure is missed in a few per cent or more. In 25 cases, 1.3 to 2 times the area moved the energy by 0.02 eV on average (1%), and 0.19 at most. In 27 cases on nine crystalline faces, a slab half as thick again moved it by 0.01 eV on average (1%) and 0.08 at most, but on rutile TiO₂(110) the thickness moved it by up to 0.3 eV (12%).", "notes": ["The crystal's relaxed lattice is up to 2.5% from the measured one (Acta Cryst. B 25, 1420), and the slab's W planes lie 3 to 4% further apart than in that relaxed crystal."], "adsorption_energy_eV": {"r²SCAN+rVV10": -1.24, "rev-vdW-DF2": -1.06, "RPBE-D3": -0.81, "HSE06-D3": -1.0, "ωB97M-V": -1.17}, "agreement": "The 5 functionals agree on the sign. They span 0.43 eV, or 35% of r²SCAN+rVV10's value.", "log10_of_the_desorption_rate_per_s": {"about": "Only an estimate, which takes the binding energy for the barrier. Its prefactor of 1e15 per second is assumed, and could be off by two or three powers of ten. Each 0.1 eV of error in the energy is about another, and r²SCAN+rVV10 mostly binds too strongly, so the true rate is probably higher, and may lie outside the range. A reaction may come first.", "150 °C": {"r²SCAN+rVV10": 0, "range_over_the_functionals": [0, 5]}, "300 °C": {"r²SCAN+rVV10": 4, "range_over_the_functionals": [4, 8]}}, "in_r²SCAN+rVV10": {"geometry": {"about": "A bond here is a distance within 0.4 Å of the sum of two covalent radii, or 0.3 Å with H.", "binding": "Its O is bonded to 1 W of the surface. It donates 2 hydrogen bonds.", "bonds_to_the_surface": {"adsorbate O (which had bonds to 2 H) to surface W (which had bonds to 5 O)": {"ang": [2.29], "bond_index_ICOBI": [0.26]}}, "hydrogen_bonds_ang": [{"adsorbate O–H···O": 1.93}, {"adsorbate O–H···O": 2.06}], "height_of_its_lowest_O_over_the_outermost_O_ang": -0.1, "its_most_changed_bonds_free_and_adsorbed_ang": {"O–H": [[0.96, 0.976], [0.96, 0.973]]}, "angles_free_and_adsorbed_deg": {"at its bonded O": [[104.4], [106.3]]}, "largest_move_in_the_slab_but_for_H_ang": {"O": 0.27}, "shortest_distance_to_its_periodic_images_ang": 8.88}, "parts_of_the_energy_eV": {"straining_the_slab": 0.3, "straining_the_adsorbate": 0.02, "joining_the_two_in_those_shapes": -1.56}, "rVV10's_term_within_the_whole_eV": -0.19, "bader_charges_e": {"net_on_the_adsorbate's_atoms": 0.06, "at_its_closest_bonds_before_and_after": {"adsorbate O (which had bonds to 2 H)": [-1.14, -1.21], "surface W (which had bonds to 5 O)": [3.13, 3.17]}}, "dipole_of_the_free_adsorbate_debye": 1.84, "shift_of_the_vacuum_level_on_adsorption_eV": -0.29, "vibrations": {"about": "Harmonic and unscaled. The slab is fixed. Modes against the surface are rough, and those under 100 cm⁻¹ aren't listed.", "free_per_cm": [3914, 3808, 1639], "adsorbed_per_cm": [3639, 3535, 1653, 773, 677, 397, 313, 205, 192], "change_of_zero_point_energy_on_adsorption_eV": 0.13}, "structure": {"about": "In Å, from the slab's nearest atom, with z along the outward normal.", "cell_ang": [[10.416, 0.0, 0.0], [-0.042, 10.416, 0.0], [0.0, 0.0, 33.0]], "adsorbate": ["O -2.09 -1.96 -0.07", "H -1.40 -1.32 0.19", "H -2.93 -1.59 0.23"], "nearest_atoms_of_the_slab": ["O 0.00 0.00 0.00", "O -4.57 -0.37 -0.02", "W -2.06 -2.52 -2.29", "O -0.67 -1.30 -2.29", "O -3.31 -1.01 -2.31", "O -3.59 -3.54 -1.69", "O -0.97 -3.91 -1.75", "W 0.42 0.20 -1.64", "W -4.66 0.08 -1.66", "O -1.03 1.34 -2.13", "O -3.54 1.60 -1.62", "O 1.89 -1.05 -1.70", "O -5.97 -1.30 -2.19"]}}, "orbital_levels_from_the_vacuum_eV": {"about": "A thin slab's edges differ from a thick crystal's, and may be those of either face. An empty level within 1.2 eV of the vacuum is left out.", "r²SCAN+rVV10": {"clean_slab_over_the_whole_zone": {"highest_filled": -8.24, "lowest_empty": -6.9}, "free_adsorbate": {"highest_filled": -7.59}, "clean_slab_on_the_mesh": {"highest_filled": -8.37, "lowest_empty": -6.31}, "with_the_adsorbate_on_the_mesh": {"highest_filled": -8.08, "lowest_empty": -6.02, "shares_of_those_on_the_adsorbate": [0.0, 0.0]}}, "HSE06": {"clean_slab_over_the_whole_zone": {"highest_filled": -8.99, "lowest_empty": -6.78}, "free_adsorbate": {"highest_filled": -8.68}, "clean_slab_on_the_mesh": {"highest_filled": -9.12, "lowest_empty": -6.17}, "with_the_adsorbate_on_the_mesh": {"highest_filled": -8.83, "lowest_empty": -5.87, "shares_of_those_on_the_adsorbate": [0.0, 0.0]}}}, "runs_below": "They are those on the slab with its adsorbate, and any that ran out of memory. The references' had like inputs, and are left out with their warnings. The first steps were stopped after six on purpose, which the DFT code can call a failure.", "run_times": ["search for poses with the learned potential PET-MAD-S 1.6.0 and D3 (131 atoms): 822 s on 16 vCPUs (Intel Xeon).", "r²SCAN+rVV10 first steps from several poses in the DFT code, 2 runs (131 atoms): 416 to 629 s each on 8 vCPUs (AMD EPYC).", "r²SCAN+rVV10 relaxation (131 atoms): 303 s on 8 vCPUs (AMD EPYC).", "r²SCAN+rVV10 forces at displaced structures, for vibrations, in the DFT code (131 atoms): 1,267 s on 8 vCPUs (AMD EPYC).", "r²SCAN+rVV10 single point (131 atoms): 380 s on 16 vCPUs (AMD EPYC).", "rev-vdW-DF2 and RPBE single points (131 atoms): 116 s on 8 vCPUs (AMD EPYC).", "HSE06 single point (131 atoms): 2,299 s on 16 vCPUs (Intel Xeon).", "run in the DFT code that needed more memory: 3,004 s on 16 vCPUs (AMD EPYC).", "ωB97M-V single point (131 atoms): 2,465 s on 32 vCPUs (Intel Xeon)."]}